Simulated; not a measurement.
{"formula": "ErOs2", "space_group": "P6_3/mmc", "property": "surface energy and work function", "of": {"face": "(0 0 0 1)", "terminations": ["Os, with Er at 0.58 Å beneath it as cut", "Er, with 3 Os at 1.62 Å beneath it as cut"]}, "method": {"name": "r²SCAN on a slab", "program": "our DFT code", "known_error": "In our r²SCAN tests, work functions were 0.2 eV too low on average and up to 0.7 (37 faces of 16 crystals), and five elements' mean surface energies within 21% of measurement; compounds' are untested."}, "notes": ["The surface stress is rough: in our test on one face of a metal, it went from 0.8 to 1.9 N/m with the mesh and the thickness.", "The cut breaks 37.6 Er–Os (3.09 to 3.14 Å), 12.5 Er–Er (3.25 Å) and 12.5 Os–Os (2.70 Å) bonds per nm², for the two new faces together.", "The slab's two sides differ, so its energy and stress are their means, and any pair of numbers is in the order of the terminations.", "The slab is bare and stoichiometric. A learned potential (PET-OMat) chose its cut and starting positions, from which r²SCAN relaxed it, with its middle held. A reconstruction may have been missed, and no other thickness was tried.", "The values leave out spin–orbit coupling.", "The remaining notes are on the crystal's structure and ground state.", "Er is calculated as trivalent, with its 4f electrons held in the core, so their moment and levels are left out. Its PAW file is pslibrary's, regenerated with an added f projector that was set by agreement with VASP.", "The ground state's values with spin–orbit coupling are our DFT code's without it, plus the changes that VASP finds in r²SCAN, since our DFT code can't add it with our PAW files that hold 4f electrons in the core."], "structure": {"cell": {"a": 5.255, "c": 8.803}, "sites": [["Er", "4f", "1/3", "2/3", 0.0657], ["Os", "2a", 0, 0, 0], ["Os", "6h", 0.8281, 0.6562, 0.25]], "relaxed_in": "r²SCAN", "starting_structure": "a calculated one from the Materials Project", "slab": {"atoms": 24, "thickness_A": 17.6, "surface_cell": {"a": 5.25, "b": 5.25, "gamma": 120.0}}}, "values": {"mean_surface_energy_J_per_m2": 2.38, "work_function_eV": [3.18, 1.98], "mean_tensile_surface_stress_averaged_over_directions_N_per_m": 1.1, "outer_atoms_move_out_from_slab_middle_A": [{"Os": -0.4}, {"Er": -0.15}]}, "ground_state": {"method": "r²SCAN", "program": "our DFT code", "energy_above_hull_meV_per_atom": 0, "magnetic_order_without_4f_moments": "none"}, "notes_on_the_results": {"notes": ["Another cut of this face gives 2.34 J/m²."]}, "run_times": {"this_property": ["The learned potential PET-OMat, first guess at the structure, which DFT may not use (12 atoms): 9 s on 4 vCPUs (AMD EPYC).", "The learned potential PET-OMat, screening and relaxations of candidate slabs, 4 runs (at most 112 atoms): from 42 s (1 face) to 3.1 min (12 faces) on 16 vCPUs (AMD EPYC), summing to 6.7 min.", "Our DFT code, r²SCAN relaxation in a fixed cell, 5 runs (cell with vacuum): from 17 s (24 atoms, 49 k-points, 6 steps) to 4.3 min (72 atoms, 16 k-points, 6 steps) on 16 vCPUs, summing to 7.8 min.", "Our DFT code, r²SCAN single point, 9 runs: from 33 s (36 atoms, 77 k-points, cell with vacuum) to 7.8 min (36 atoms, 66 k-points, cell with vacuum) on 16 vCPUs, summing to 20 min.", "Our DFT code, r²SCAN single point (12 atoms, 968 k-points): 32 s on 4 vCPUs (Intel Xeon).", "Together these used 9.3 vCPU-hours.", "These runs were for 5 cuts of its faces together."]}}